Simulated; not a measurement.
{"formula": "BaSc2Si3O10", "space_group": "P2_1/m", "property": "surface energy and band edges", "of": {"face": "(1 3 0)", "termination": "O, with O at 0.20 Å and O at 0.34 Å beneath it as cut"}, "method": {"name": "r²SCAN on a slab, with HSE06 for the band edges that are marked so", "program": "dft", "known_error": "In our tests on ten faces, ionisation energies were on average 0.4 eV off in HSE06 and 0.8 in r²SCAN, and up to 1.1 and 1.7 too low (MgO), and seven faces' affinities 0.3 and 0.4 eV off on average, and up to 0.9 and 1.2; the surface energy is untested."}, "notes": ["The cut parts groups that share a corner in the crystal, and leaves the bridging O on only one of them. Such a face may bond again in a way that wasn't found, and lie much lower.", "The band edges are the crystal's own, and leave out the face's states in the gap.", "The cut parts a slightly buckled plane of atoms, and a face that ends in the whole plane can have very different values.", "The cut breaks 4.7 Ba–O (2.70 to 2.91 Å), 4.7 Sc–O (2.15 to 2.26 Å) and 3.1 Si–O (1.60 to 1.63 Å) bonds per nm², besides 1.6 Ba–O (3.45 Å) contacts, for the two new faces together.", "The slab is bare and stoichiometric. A learned potential (PET-OMat) chose its cut and starting positions, from which r²SCAN relaxed it, with its middle held. A reconstruction may have been missed.", "The remaining notes are on the crystal's structure and ground state.", "The gap in r²SCAN is typically 20 to 30% too narrow, by our tests."], "caution": "Some of these results are doubtful; see the notes after them.", "values": {"surface_energy_J_per_m2": 1.03, "ionisation_energy_eV": 7.59, "electron_affinity_eV": 2.16, "ionisation_energy_hse06_eV": 8.38, "electron_affinity_hse06_eV": 1.55, "gap_at_face_eV": 4.14, "filled_surface_states_above_valence_top_eV": 0.83, "empty_surface_states_below_conduction_bottom_eV": 0.45, "tensile_surface_stress_averaged_over_directions_N_per_m": 1.1, "outer_atoms_move_out_from_slab_middle_A": {"O": -0.33}}, "structure": {"cell": {"a": 5.281, "b": 11.948, "c": 6.602, "beta": 107.19}, "sites": [["Ba", "2e", 0.2396, 0.25, 0.4758], ["Sc", "4f", 0.1518, 0.6018, 0.1777], ["Si", "2e", 0.427, 0.25, 0.0121], ["Si", "4f", 0.3028, 0.5537, 0.7104], ["O", "2e", 0.1238, 0.25, 0.8614], ["O", "2e", 0.6539, 0.25, 0.8928], ["O", "4f", 0.102, 0.5424, 0.8577], ["O", "4f", 0.1482, 0.6116, 0.4865], ["O", "4f", 0.4566, 0.0608, 0.6989], ["O", "4f", 0.4587, 0.1424, 0.1686]], "relaxed_in": "r²SCAN", "starting_structure": "a measured one from the Crystallography Open Database", "slab": {"atoms": 192, "thickness_A": 18.8, "surface_cell": {"a": 6.6, "b": 19.38, "gamma": 95.7}}}, "ground_state": {"method": "r²SCAN", "program": "dft", "energy_above_hull_meV_per_atom": 0, "magnetic_order": "none"}, "notes_on_the_results": {"notes": ["Relaxing forms new Si–O bonds of 1.64 Å in place of severed ones.", "It moves O atoms by up to 1.6 Å, so the values are of a face that has rearranged, and may no longer end as it was cut.", "The face's states suggest that broken Si–O bonds are left dangling, and a face that rebonds can have a far lower energy and other band edges."]}, "run_times": {"this_property": ["The learned potential PET-OMat, first guess at the structure, which DFT may not use (32 atoms): 14 s on 4 vCPUs (AMD EPYC).", "The learned potential PET-OMat, screening and relaxations of candidate slabs, 3 runs (at most 128 atoms): from 3.6 min (1 face) to 18 min (15 faces) on 16 vCPUs, summing to 26 min.", "r²SCAN relaxation in a fixed cell, 6 runs (cell with vacuum): from 33 s (64 atoms, 8 k-points, 5 steps) to 2.3 min (192 atoms, 3 k-points, 8 steps) on 16 vCPUs (AMD EPYC), summing to 7.3 min.", "r²SCAN single point, 10 runs: from 12 s (32 atoms, 64 k-points) to 3.1 min (192 atoms, 8 k-points, cell with vacuum) on 16 vCPUs (AMD EPYC), summing to 8.9 min.", "r²SCAN single point, 2 runs (32 atoms): 23 s (40 k-points) and 26 s (32 k-points) on 4 vCPUs (AMD EPYC).", "r²SCAN single point with band energies, 3 runs (8 k-points, cell with vacuum): from 95 s (96 atoms, bands at 18 k-points) to 4.6 min (192 atoms, bands at 11 k-points) on 16 vCPUs, summing to 9.0 min.", "r²SCAN single point with band energies, 2 runs (32 atoms, bands at 1 k-point): 13 s (12 k-points) and 22 s (24 k-points) on 4 vCPUs (AMD EPYC).", "HSE06 single point with band energies (32 atoms, 12 k-points, bands at 3 k-points): 28 s on 16 vCPUs (AMD EPYC).", "HSE06 single point (64 atoms, 6 k-points, cell with vacuum): 69 min on 16 vCPUs (AMD EPYC).", "HSE06 single point, 2 runs (cell with vacuum): 34 min (96 atoms, 4 k-points) and 43 min (128 atoms, 2 k-points) on 32 vCPUs.", "Together these used 73 vCPU-hours.", "These runs were for 3 cuts of its faces together."]}}